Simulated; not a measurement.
{"formula": "Rb4SnSiTe6", "space_group": "P1", "property": "Mössbauer parameters", "of": {"nucleus": "119Sn"}, "method": {"name": "r²SCAN+rVV10", "program": "dft", "known_error": "In our tests its isomer shifts missed 27 measured ones by 0.12 mm/s on average, and its splittings were typically a quarter off, and too large for tin(II)."}, "notes": ["The parameters are for atoms at rest. Velocities are for the γ ray of 23.87 keV. The splitting has the sign of eQVzz, for the excited level's tabulated quadrupole moment Q of −132 mb (Stone, IAEA, INDC(NDS)-0833, 2021).", "The isomer shift is against CaSnO₃ or SnO₂, from the density at the nucleus by a straight line that is fitted to the measured shifts of 27 sites. How well it ranks similar crystals hasn't been tested.", "Spin–orbit coupling is left out, which can move the gradients at and beside Sn and Te. In our tests it moved some heavy elements' by next to nothing, and Bi's in Bi₂Se₃ by over half.", "Where the asymmetry is near 1, the signs and Vzz's axis say little.", "The remaining notes are on the crystal's structure and ground state.", "The gap in r²SCAN+rVV10 is typically 20 to 30% too narrow, by our tests."], "structure": {"cell": {"a": 7.474, "b": 8.047, "c": 9.52, "alpha": 73.67, "beta": 73.2, "gamma": 67.24}, "sites": [["Rb", "1a", 0, 0, 0], ["Rb", "1a", 0.2472, 0.3356, 0.2078], ["Rb", "1a", 0.4646, 0.7366, 0.4315], ["Rb", "1a", 0.729, 0.0559, 0.6376], ["Sn", "1a", 0.7217, 0.5894, 0.0048], ["Si", "1a", 1.0062, 0.4723, 0.6329], ["Te", "1a", 0.1026, 0.5726, 0.8325], ["Te", "1a", 0.2067, 0.1532, 0.6057], ["Te", "1a", 0.5083, 0.9396, 0.0315], ["Te", "1a", 0.6536, 0.4778, 0.7733], ["Te", "1a", 0.7318, 0.3244, 0.252], ["Te", "1a", 0.9913, 0.7142, 0.4042]], "relaxed_in": "r²SCAN+rVV10", "starting_structure": "a calculated one from the Open Quantum Materials Database"}, "values": {"sites": {"Sn": {"isomer_shift_mm_per_s": 1.74, "quadrupole_splitting_mm_per_s": 0.95, "Vzz_1e21_V_per_m2": -10.1, "asymmetry": 0.94, "Vzz_axis": "at 29° to its shortest bond (to Te)"}}}, "ground_state": {"method": "r²SCAN+rVV10", "program": "dft", "energy_above_hull_meV_per_atom": 18, "magnetic_order": "none"}, "notes_on_the_results": {"notes": ["By Löwdin's projections, Sn's valence shell holds 1.34 s and 2.31 p electrons, of which the p orbital along the axis of Vzz holds 0.80 electrons, and the two across it 0.76 each on average. These counts move charge from anions to cations, so they compare only between sites with like neighbours, and to about 0.03 electron. In our tests an imbalance of under 0.2 electron followed the gradient poorly. In a few test crystals an s electron was worth about +3.6 mm/s of shift, and a p electron −0.4."]}, "run_times": {"this_property": ["r²SCAN+rVV10 single point with electric field gradients (12 atoms, 90 k-points): 34 s on 16 vCPUs (Intel Xeon).", "r²SCAN+rVV10 single point (12 atoms, 90 k-points): 66 s on 16 vCPUs (Intel Xeon).", "Together these used 27 vCPU-minutes."]}}